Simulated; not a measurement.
{"formula": "HfNi4P2", "space_group": "P4_2/mnm", "property": "phonon spectrum", "method": {"name": "harmonic phonons by finite displacements in r²SCAN", "program": "The DFT code for the forces and phonopy 4.13 for the interpolation, with our own scripts for the force constants and sums", "known_error": "In our tests on crystals that r²SCAN makes metals without moments, the entropy at 298 K was typically 2% from the measured one and at worst 13% too low (13 crystals), the highest optical frequency at Γ, without any longitudinal shift, typically 4% and at worst 14% (14), and the zone's boundary wasn't tested."}, "notes": ["The force constants are from frozen waves at 7 distinct wavevectors, on a superlattice that is at least 14 Å across.", "The electrons are smeared by 0.15 eV, which weakens any anomaly that comes from the Fermi surface.", "The sums over the modes are given whether or not the crystal survives to each temperature, and leave out anharmonicity, thermal expansion and the electrons' part.", "The k-points can move a metal's low modes far: in our tests a denser mesh raised one by half in one metal, and made a large imaginary one real in another.", "An instability that the Fermi surface causes between the calculated wavevectors could be missed, as could a weak one to a uniform strain.", "The Debye temperature is that of a Debye spectrum with the same mean frequency, and can lie far from the usual one, which rests on the sound waves.", "The dispersion's lines are in the reciprocal axes of the conventional cell, and run from Γ up to the wave that doubles the primitive cell. A point with * is interpolated, which is least sure for the lowest branches, and can make a real mode imaginary.", "The values leave out spin–orbit coupling."], "values": {"has_imaginary_modes": false, "highest_frequency_cm-1": 418, "optical_frequencies_at_gamma_cm-1": [101, 106, 106, 124, 124, 124, 127, 134, 136, 140, 160, 163, 163, 166, 166, 183, 198, 198, 201, 210, 210, 217, 233, 255, 255, 278, 300, 314, 333, 333, 335, 375, 382, 382, 390, 392, 392, 392, 396], "frequencies_at_zone_boundary_cm-1": {"X": [71, 71, 73, 73, 97, 97, 119, 119, 119, 119, 136, 136, 145, 145, 172, 172, 178, 178, 185, 185, 186, 186, 198, 198, 224, 224, 273, 273, 274, 274, 320, 320, 335, 335, 377, 377, 388, 388, 391, 391, 395, 395], "M": [78, 78, 88, 88, 89, 89, 105, 105, 107, 107, 148, 148, 169, 169, 171, 171, 176, 176, 190, 190, 191, 191, 200, 200, 221, 221, 255, 255, 280, 280, 327, 327, 327, 327, 381, 381, 385, 385, 391, 391, 394, 394], "A": [98, 98, 105, 105, 108, 108, 122, 122, 128, 128, 130, 130, 155, 155, 162, 162, 174, 174, 191, 191, 207, 207, 223, 223, 242, 242, 261, 261, 267, 267, 312, 312, 317, 317, 394, 394, 395, 395, 411, 411, 417, 417], "R": [98, 98, 104, 104, 115, 115, 124, 124, 126, 126, 140, 140, 147, 147, 168, 168, 175, 175, 197, 197, 201, 201, 220, 220, 236, 236, 264, 264, 276, 276, 305, 305, 321, 321, 390, 390, 393, 393, 414, 414, 416, 416], "Z": [99, 99, 106, 106, 115, 115, 124, 124, 131, 131, 142, 142, 162, 162, 163, 163, 186, 186, 187, 187, 194, 194, 218, 218, 245, 245, 249, 249, 287, 287, 311, 311, 314, 314, 389, 389, 390, 390, 413, 413, 418, 418]}, "dispersion_cm-1": {"(ζ, 0, 0)": {"ζ = 0": [0, 0, 0, 101, 106, 106, 124, 124, 124, 127, 134, 135, 140, 160, 163, 163, 166, 166, 183, 198, 198, 201, 210, 210, 217, 233, 255, 255, 278, 300, 314, 333, 333, 335, 375, 382, 382, 390, 392, 392, 392, 396], "ζ = 1/4*": [37, 39, 65, 96, 96, 103, 119, 120, 121, 124, 128, 139, 141, 160, 164, 165, 171, 175, 184, 185, 195, 201, 206, 207, 213, 231, 259, 262, 277, 293, 315, 328, 334, 336, 376, 380, 384, 389, 391, 392, 393, 395], "ζ = 1/2": [71, 71, 73, 73, 97, 97, 119, 119, 119, 119, 136, 136, 145, 145, 172, 172, 178, 178, 185, 185, 186, 186, 198, 198, 224, 224, 273, 273, 274, 274, 320, 320, 335, 335, 377, 377, 388, 388, 391, 391, 395, 395]}, "(ζ, ζ, 0)": {"ζ = 0": [0, 0, 0, 101, 106, 106, 124, 124, 124, 127, 134, 135, 140, 160, 163, 163, 166, 166, 183, 198, 198, 201, 210, 210, 217, 233, 255, 255, 278, 300, 314, 333, 333, 335, 375, 382, 382, 390, 392, 392, 392, 396], "ζ = 1/4*": [45, 54, 88, 93, 95, 97, 111, 114, 118, 121, 132, 141, 147, 166, 167, 167, 176, 176, 180, 186, 194, 195, 197, 210, 216, 229, 253, 271, 277, 285, 317, 329, 330, 336, 376, 381, 383, 390, 390, 392, 394, 395], "ζ = 1/2": [78, 78, 88, 88, 89, 89, 105, 105, 107, 107, 148, 148, 169, 169, 171, 171, 176, 176, 190, 190, 191, 191, 200, 200, 221, 221, 255, 255, 280, 280, 327, 327, 327, 327, 381, 381, 385, 385, 391, 391, 394, 394]}, "(0, 0, ζ)": {"ζ = 0": [0, 0, 0, 101, 106, 106, 124, 124, 124, 127, 134, 135, 140, 160, 163, 163, 166, 166, 183, 198, 198, 201, 210, 210, 217, 233, 255, 255, 278, 300, 314, 333, 333, 335, 375, 382, 382, 390, 392, 392, 392, 396], "ζ = 1/4*": [72, 72, 103, 103, 106, 106, 124, 124, 125, 134, 142, 142, 143, 151, 158, 159, 173, 181, 181, 191, 191, 205, 218, 225, 225, 235, 251, 251, 279, 296, 316, 321, 321, 321, 385, 385, 391, 392, 393, 402, 404, 404], "ζ = 1/2": [99, 99, 106, 106, 115, 115, 124, 124, 131, 131, 142, 142, 162, 162, 163, 163, 186, 186, 187, 187, 194, 194, 218, 218, 245, 245, 249, 249, 287, 287, 311, 311, 314, 314, 389, 389, 390, 390, 413, 413, 418, 418]}}, "density_of_states": {"bin_width_cm-1": 25, "percent_of_modes": [0, 0, 2, 7, 11, 10, 11, 10, 8, 4, 6, 3, 7, 3, 0, 14, 5]}, "mean_frequency_cm-1": 226, "mean_frequency_by_element_cm-1": {"Hf": 108, "Ni": 202, "P": 332}, "debye_temperature_of_the_mean_frequency_K": 433, "widest_gap_cm-1": 39, "branch_groups": [{"branches": 34, "range_cm-1": [0, 336], "kinetic_energy_percent": {"Ni": 66, "Hf": 18, "P": 16}}, {"branches": 8, "range_cm-1": [375, 418], "kinetic_energy_percent": {"P": 81, "Ni": 19}}], "zero_point_energy_meV_per_atom": 42.0, "vibrational_free_energy_meV_per_atom": {"50 K": 42, "100 K": 39, "200 K": 26, "298 K": 2, "600 K": -111, "1000 K": -320}, "vibrational_entropy_J_per_K_mol_atoms": {"50 K": 1.8, "100 K": 7.5, "200 K": 18.8, "298 K": 27.2, "600 K": 43.6, "1000 K": 56.1}, "isochoric_heat_capacity_J_per_K_mol_atoms": {"50 K": 4.6, "100 K": 12.3, "200 K": 19.7, "298 K": 22.3, "600 K": 24.2, "1000 K": 24.7}, "isochoric_specific_heat_at_298_K_J_per_g_K": 0.328, "mean_on_site_force_constant_N_per_m": {"Hf": 135, "Ni": 162, "P": 215}, "rms_displacement_along_one_axis_at_298_K_Å": {"Hf": 0.067, "Ni": 0.071, "P": 0.066}, "rms_displacement_along_one_axis_at_0_K_Å": {"Hf": 0.031, "Ni": 0.041, "P": 0.044}, "rms_displacement_by_axis_at_298_K_Å": {"Hf": {"c": 0.065, "perpendicular to c": 0.068}, "Ni": {"c": 0.07, "perpendicular to c": 0.072}, "P": {"c": 0.06, "perpendicular to c": 0.068}}}, "structure": {"cell": {"a": 6.874, "c": 3.53}, "sites": [["Hf", "2a", 0, 0, 0], ["Ni", "8i", 0.1672, 0.5833, 0], ["P", "4f", 0.2805, 0.2805, 0]], "relaxed_in": "r²SCAN", "starting_structure": "a calculated one from the Materials Project"}, "ground_state": {"method": "r²SCAN", "program": "dft", "energy_above_hull_meV_per_atom": 0, "magnetic_order": "none"}, "notes_on_the_results": {"notes": ["The zone's boundary is listed only where a wave doubles the cell. The softest mode there has 47% of its kinetic energy on Hf and 44% on Ni, and moves the atoms mostly perpendicular to c. Hf moves furthest."]}, "run_times": {"this_property": ["r²SCAN single point (14 atoms, 512 k-points): 34 s on 4 vCPUs (AMD EPYC).", "r²SCAN single point, 43 runs: from 28 s (14 atoms, 512 k-points) to 5.7 min (56 atoms, 128 k-points) on 16 vCPUs, summing to 1.8 h.", "phonopy, phonon spectrum and thermal properties from given force constants (14 atoms): 2 s on 4 vCPUs (Intel Xeon).", "phonopy, phonon density of states from given force constants (14 atoms): 2 s on 4 vCPUs (Intel Xeon).", "phonopy, phonon dispersion from given force constants (14 atoms): 1 s on 4 vCPUs (Intel Xeon).", "Together these used 29 vCPU-hours."]}}